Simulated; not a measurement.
{"material": "amorphous Sb₁₇Te₈₃", "family": "chalcogenide glasses", "design": {"Ge": 0, "As": 0, "Sb": 17, "Si": 0, "Ga": 0, "chalcogens": {"Te": 100}}, "nominal_atomic_percent": {"Sb": 17, "Te": 83.0}, "method": "One small cell of this glass, which a learned potential quenched from the melt. r²SCAN-D3 in the DFT code relaxed the atoms without spin, in a cell whose volume the potential had set, and HSE06 was run on the result. A gap lies between a cell's highest filled and lowest empty levels at Γ. The gap without tail states leaves about four orbitals per hundred atoms out of each band. The formation energy is from the elements' crystals, with no correction. The quench is many orders of magnitude faster than any real melt's, and the glass has no hydrogen or pores, so a deposited film may be denser or lighter. This composition may crystallise or unmix when it is really melted. In tests r²SCAN-D3 lowered the potential's resting cells by 20 to 75 meV/atom, so the potential's structures are approximate. No glass with Sb and without Ge was compared with measurements. In such selenides this potential has given Sb four Se at 2.72 Å, where measured Ge–Ga–Sb–Se glasses have three at 2.58 Å, so this network may be its artefact.", "check_against_measurements": "None of these values has been checked against measurements.", "atoms_in_the_cell": {"Sb": 14, "Te": 68}, "shows_crystalline_order": false, "formation_energy_ev_per_atom": 0.049, "r2scan_gap_ev": 0.415, "r2scan_gap_without_tail_states_ev": 0.801, "hse06_gap_ev": 0.57, "hse06_gap_without_tail_states_ev": 1.033, "relaxation": {"converged": true, "steps": 56, "energy_change_ev": -4.805, "largest_force_left_ev_per_angstrom": 0.036}, "structure_from_the_learned_potential": {"cubic_cell_side_angstrom": 14.167, "positions_angstrom": {"Sb": [[11.965, 0.261, 4.935], [8.029, 12.348, 5.706], [8.771, 13.474, 1.521], [11.72, 12.266, 10.034], [1.059, 1.261, 7.223], [3.282, 1.158, 13.035], [9.229, 8.965, 7.129], [5.448, 9.997, 12.89], [10.843, 8.73, 11.429], [3.122, 4.705, 8.026], [5.344, 1.398, 3.173], [12.154, 4.358, 6.196], [2.684, 9.258, 1.425], [2.641, 11.384, 10.454]], "Te": [[12.356, 6.501, 4.071], [1.784, 7.614, 5.267], [3.027, 10.861, 7.498], [10.775, 5.506, 0.914], [1.77, 5.598, 13.273], [13.585, 10.123, 9.584], [9.718, 2.793, 9.916], [10.158, 6.199, 10.1], [6.134, 4.216, 9.647], [5.298, 7.468, 0.749], [11.405, 12.468, 2.162], [12.178, 3.27, 12.074], [0.145, 10.664, 1.381], [13.814, 4.824, 9.97], [8.65, 5.721, 13.308], [5.786, 0.215, 0.075], [4.335, 11.584, 0.943], [3.44, 4.937, 2.885], [12.875, 0.595, 0.838], [10.17, 9.791, 2.869], [8.124, 13.477, 8.396], [6.418, 8.438, 10.244], [8.633, 0.804, 4.127], [4.757, 7.029, 6.775], [13.396, 8.814, 5.354], [2.671, 2.218, 2.357], [2.872, 9.069, 12.056], [7.63, 10.909, 2.627], [9.716, 3.381, 2.528], [4.347, 14.073, 6.774], [4.516, 12.966, 4.182], [7.362, 6.483, 8.146], [7.157, 2.678, 13.486], [8.742, 11.817, 12.972], [1.263, 13.605, 1.78], [9.196, 0.327, 11.271], [10.673, 11.348, 6.148], [4.126, 0.864, 10.331], [6.567, 10.039, 6.62], [1.798, 2.872, 10.027], [4.296, 3.894, 13.391], [0.61, 13.665, 4.795], [8.978, 10.381, 9.697], [8.851, 8.57, 13.455], [12.381, 1.396, 7.614], [6.452, 7.952, 3.207], [9.537, 7.171, 4.351], [11.556, 11.555, 12.788], [1.44, 6.79, 8.949], [0.319, 11.47, 7.213], [8.572, 1.966, 7.451], [5.335, 12.2, 10.877], [0.073, 3.029, 13.936], [9.243, 4.598, 5.961], [11.689, 7.177, 8.026], [1.079, 12.879, 12.561], [12.606, 2.794, 3.744], [12.736, 8.3, 0.902], [5.151, 2.511, 5.878], [1.261, 3.809, 5.967], [1.139, 6.199, 1.825], [6.911, 4.01, 2.023], [5.222, 6.093, 11.457], [10.093, 1.535, 13.829], [13.792, 0.044, 10.613], [13.411, 7.525, 12.519], [3.065, 9.836, 4.217], [6.038, 5.376, 4.677]]}}, "structure_relaxed_by_dft": {"cubic_cell_side_angstrom": 14.167, "positions_angstrom": {"Sb": [[12.477, 0.722, 4.912], [7.823, 12.41, 5.349], [8.637, 13.451, 1.335], [11.921, 12.444, 10.052], [1.496, 1.616, 7.72], [3.089, 1.606, 0.612], [9.5, 9.249, 7.003], [5.286, 10.009, 12.458], [10.648, 8.534, 11.211], [3.432, 4.95, 8.55], [6.004, 1.855, 3.733], [12.459, 4.895, 6.09], [2.835, 9.192, 0.98], [2.319, 11.274, 10.269]], "Te": [[12.247, 6.65, 3.796], [1.691, 7.961, 4.671], [2.826, 11.019, 7.479], [11.011, 5.135, 0.539], [1.26, 5.22, 13.155], [13.579, 10.215, 9.497], [9.665, 2.656, 10.106], [10.413, 6.221, 9.468], [6.976, 4.109, 10.393], [5.398, 7.733, 1.102], [11.127, 12.098, 1.975], [12.817, 1.803, 11.552], [13.98, 10.223, 1.435], [13.744, 5.016, 10.022], [8.914, 5.041, 12.816], [5.534, 0.237, 1.34], [3.729, 11.699, 14.1], [3.625, 5.355, 2.449], [12.663, 0.422, 1.507], [9.557, 9.559, 1.879], [7.821, 13.324, 8.387], [6.015, 7.941, 9.285], [8.833, 0.876, 4.079], [4.309, 7.416, 7.064], [13.254, 9.043, 5.025], [2.8, 2.698, 3.241], [2.876, 8.694, 11.454], [7.16, 11.094, 2.673], [9.747, 3.628, 2.563], [4.793, 0.422, 7.5], [4.879, 13.45, 4.895], [8.037, 6.028, 7.724], [6.162, 2.142, 12.346], [8.147, 11.799, 13.12], [0.969, 13.39, 2.126], [8.88, 0.083, 11.623], [10.719, 11.497, 5.832], [4.204, 0.61, 10.905], [6.579, 10.057, 6.627], [2.256, 2.797, 10.327], [4.463, 3.973, 13.775], [1.063, 13.911, 4.923], [9.331, 10.606, 9.62], [8.377, 7.761, 12.713], [12.737, 1.631, 7.678], [6.397, 8.457, 3.997], [9.199, 7.597, 4.028], [11.532, 11.64, 12.763], [1.272, 6.82, 8.766], [0.089, 11.506, 7.002], [9.172, 1.435, 7.585], [5.258, 11.832, 10.305], [13.97, 2.723, 13.873], [9.656, 4.332, 6.066], [12.004, 7.616, 7.599], [0.194, 11.794, 13.213], [12.904, 3.195, 3.679], [12.214, 8.229, 0.666], [5.771, 2.922, 6.928], [1.903, 3.965, 6.249], [1.072, 6.233, 1.573], [7.039, 4.445, 2.437], [4.865, 6.13, 11.138], [9.62, 1.622, 13.966], [0.416, 13.836, 10.823], [13.063, 6.815, 12.21], [3.034, 10.156, 3.692], [5.92, 5.701, 5.207]]}}, "run_times": ["a learned potential's quench at 0.5 K/ps in LAMMPS, 4 melts to a run, 4 runs (400 atoms): 4,263 to 4,365 s each on 4 vCPUs (AMD EPYC).", "a learned potential's quench of 6 small cells in LAMMPS (81 atoms): 247 s on 4 vCPUs (AMD EPYC).", "r²SCAN-D3 relaxation, 6 runs (81 to 82 atoms): 382 to 2,061 s each on 16 vCPUs (Intel Xeon).", "r²SCAN-D3 single point, 6 runs (81 to 82 atoms): 47 to 91 s each on 16 vCPUs (Intel Xeon).", "HSE06 single point, 6 runs (81 to 82 atoms): 503 to 1,131 s each on 16 vCPUs (Intel Xeon)."]}